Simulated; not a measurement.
{"formula": "Sr2PtAlO6", "space_group": "R-3m", "property": "Bader charges", "method": {"name": "r²SCAN, with Bader's analysis of the density", "program": "our DFT code", "known_error": "In our tests on over 100 crystals, our DFT code's and VASP's mean charges of an element differed by 0.01 e in the median, and by about 0.3 e at most, in perchlorates, where our DFT code's match a calculation with all the electrons."}, "notes": ["A Bader charge is not an oxidation state: in a salt it's usually smaller, and in an alloy it also counts how the atoms share the space.", "Our own script averages the atoms' charges, and gives any maximum of the density on a bond between two like atoms of a non-metal or metalloid to those atoms.", "Electrons between the atoms, as in an electride, count as an atom's unless the density has a maximum there.", "The values leave out spin–orbit coupling.", "The remaining notes are on the crystal's structure and ground state.", "Without a U, r²SCAN can turn an insulating oxide or halide with moments into a metal.", "r²SCAN can give a metal moments that are too large, or that the real one lacks, and can choose the wrong order."], "caution": "The crystal's structure or ground state is in some doubt; see the notes after the results.", "values": {"mean_charges_e": {"Sr": 1.66, "Pt": 1.7, "Al": 2.59, "O": -1.27}, "mean_basin_volumes_Å3": {"Sr": 16.2, "Pt": 11.3, "Al": 3.1, "O": 12.6}}, "structure": {"cell": {"a": 5.517, "c": 27.826}, "sites": [["Sr", "6c", 0, 0, 0.1271], ["Sr", "6c", 0, 0, 0.2854], ["Pt", "6c", 0, 0, 0.4097], ["Al", "3a", 0, 0, 0], ["Al", "3b", 0, 0, 0.5], ["O", "18h", 0.1559, 0.8441, 0.4571], ["O", "18h", 0.1606, 0.8394, 0.0385]], "relaxed_in": "r²SCAN", "starting_structure": "a calculated one from the Alexandria database"}, "ground_state": {"method": "r²SCAN", "program": "our DFT code", "energy_above_hull_meV_per_atom": 41, "magnetic_order": "ferromagnetic", "kind_of_order_is_decided_in_this_method": false}, "notes_on_the_results": {"notes": ["The remaining notes are on the crystal's structure and ground state.", "The magnetic order is undecided, since the lowest states are too close to rank with confidence.", "The Pt ions lie on a symmetry axis and, by a rough count from the net moment, may have their d level partly filled. Uniform strains that split it led to no clearly lower state, but no run started from a Jahn–Teller distortion that alternates from ion to ion. So r²SCAN could have missed a gap that needs such a distortion, or an order of the orbitals or charges.", "The moments vanish in a run with spin–orbit coupling, so the magnetic order that is given may exist only without it."]}, "run_times": {"this_property": ["Our DFT code, r²SCAN single point with Bader charges (20 atoms, 392 k-points, spin-polarised): 54 s on 16 vCPUs (Intel Xeon)."]}}